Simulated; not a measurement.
{"formula": "BaMoO4", "space_group": "I4_1/a", "property": "relaxed structure and ground state", "method": {"name": "BEEF-vdW", "program": "VASP 6.6.1", "in_general": "The crystal is relaxed with density functional theory in VASP, a plane-wave PAW code, using BEEF-vdW, a nonlocal van der Waals functional that was trained on molecules, solids and surfaces, with spin. DFT starts from a learned potential's guess (PET-MAD or PET-OMat) where that lies near the starting structure, and from the starting structure too where the guess goes far. A few collinear magnetic orders are tried wherever a moment survives, and the relaxation keeps the starting symmetry unless such an order lowers it. All this is at 0 K, for perfectly ordered crystals, without zero-point energy, spin–orbit coupling or a Hubbard U. VASP gives the energies, forces and stresses, and our own optimiser moves the atoms and the cell, with the stress corrected for the finite cutoff."}, "structure": {"origin_choice": 2, "cell": {"a": 5.689, "c": 13.087}, "sites": [["Ba", "4a", 0, 0.25, 0.125], ["Mo", "4b", 0, 0.25, 0.625], ["O", "16f", 0.115, 0.016, 0.7008]], "relaxed_in": "BEEF-vdW", "starting_structure": "a measured one from the Crystallography Open Database", "before_relaxation": {"space_group": "I4_1/a", "origin_choice": 2, "cell": {"a": 5.585, "c": 12.829}, "sites": [["Ba", "4a", 0, 0.25, 0.125], ["Mo", "4b", 0, 0.25, 0.625], ["O", "16f", 0.1146, 0.0217, 0.7]]}}, "values": {"volume_Å3_per_atom": 17.65, "density_g_per_cm3": 4.66, "formation_energy_eV_per_atom": -2.637, "band_gap_eV": 4.04, "least_direct_gap_eV": 4.04, "magnetic_order": "none"}, "measured": ["Measured at 298 K: a = 5.585 Å and c = 12.829 Å (Nogueira et al., Journal of Applied Crystallography, 2013; COD 2300459). The relaxed volume is 5.8% larger. In the measured cell, the relaxed fractional coordinates put every atom within 0.04 Å of its measured place."], "notes_on_the_results": {"notes": ["Relaxed BaMoO₄: space group I4_1/a, 12 atoms in the primitive cell, 17.65 Å³ per atom, 4.66 g/cm³", "Neighbours: Ba has 8 O (4 at 2.81 and 4 at 2.84 Å) [BaO₈ triangular dodecahedron]. Mo has 4 O at 1.78 Å [MoO₄ tetrahedron]. O has 1 Mo at 1.78 Å and 2 Ba at 2.81 and 2.84 Å.", "Formation energy: −2.637 eV per atom, from bcc Ba (space group Im-3m), bcc Mo (space group Im-3m) and O₂ molecules.", "Magnetism: no moments survive from a start with parallel spins.", "Band gap (BEEF-vdW): 4.04 eV, direct, at Γ."]}, "run_times": {"this_calculation": ["VASP, BEEF-vdW single point, 2 runs (12 atoms): 49 s (32 k-points, spin-polarised, light settings) and 1.9 min (128 k-points) on 16 vCPUs (AMD EPYC).", "The learned potential PET-OMat, finite-difference Hessian to precondition DFT's relaxation (12 atoms): 8 s on 4 vCPUs (AMD EPYC).", "VASP, BEEF-vdW relaxation (12 atoms, 32 k-points, 4 steps): 2.8 min on 16 vCPUs (AMD EPYC).", "VASP, BEEF-vdW single point with band energies (12 atoms, 4×4×4 k-mesh, bands at 47 k-points): 2.1 min on 16 vCPUs (AMD EPYC).", "Together these used 2.0 vCPU-hours."]}}